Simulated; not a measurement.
{"material": "amorphous SiO₂/largely crystalline HfO₂ with an oxide layer of Th, at 3.6×10¹⁴ cations/cm²", "family": "thinner and thicker dipole layers between amorphous silica and largely crystalline hafnia", "design": {"dopant": "Th", "codopant": null, "share": 50, "cations": 4}, "added_cations_1e14_per_cm2": {"Th": 3.63}, "method": "Learned potentials made this structure. NEP89 quenched the two films, and PET-MAD relaxed them, and then, with every mass set to 25 u, melted the middle of the stack at 5000 K, held it at 3200 K for 4.5 ps, cooled it to 1400 K in 9 ps and then to 100 K, and relaxed it. r²SCAN at 500 eV (PAW, Γ point, dipole correction) then relaxed it for up to 12 steps, towards 0.12 eV/Å. Atoms tagged 0 stayed where the potentials put them, and those tagged 2 moved as one body. The undoped stacks' and crystalline oxides' values were calculated beforehand in the DFT code, with the same PAW files. A threshold shift is the vacuum step of a blank, which is the same stack with a layer of HfO₂, less this stack's. The blank's layer has as many cations as this one. What HSE06 adds to the blank is taken from a blank with eight. No cell was tested for whether bonds still join the silica to the hafnia.", "check_against_measurements": "At this dose the method failed its check. With La, Al and Y, mean shifts from the blank were 0.165 V off, where predicting no shift gives 0.166, though the three came out in the measured order. From the stack with no layer, which wasn't the check's zero, they were 0.05 V off. The measured values were interpolated or scaled from other doses, and the other elements and quantities are unchecked at this one. No measured shift was compared for Th.", "limits": "There is no silicon channel, gate metal or fixed charge, and the layer was put at the interface by hand. The potentials have no explicit long-range electrostatics. PET-MAD's energies favour large dipoles more than r²SCAN's do, so it probably exaggerates differences between layers. The slab's free faces can set its gap. The melt's height is fixed by an assumed volume for each oxide, which the added thickness mostly repeats.", "note": "This is one small glass. Its step scatters from glass to glass by 0.6 to 1.2 V, depending on the layer, so only the mean of many is a prediction. A state's shares are as the DFT code divides it among the atoms, and another division would give other shares.", "zero_of_the_shifts": "The blank only adds HfO₂ to HfO₂, which should shift nothing, yet its vacuum step lies 0.21 ± 0.05 V from that of the stack with no layer, for an unknown cause. So the zero of these shifts is unsure by about that much, and those from the blank were mostly more negative than the measured ones.", "threshold_shift_of_all_cells_V": {"mean": -0.391, "standard_error": 0.071, "cells": 128, "mean_from_the_stack_with_no_layer": -0.178}, "r2SCAN": {"vacuum_step_hafnia_less_silica_eV": -1.205, "slab_gap_eV": 3.82, "highest_filled_state_shares": {"Si": 0.0, "O": 0.93, "Hf": 0.05, "Th": 0.02}, "lowest_empty_state_shares": {"Si": 0.0, "O": 0.45, "Hf": 0.53, "Th": 0.02}, "threshold_shift_V": -0.339, "largest_force_left_eV_per_angstrom": 1.166, "dopants": {"Th": {"effective_coordination_number": 5.6, "oxygen_bond_angstrom": 2.354, "share_of_its_oxygens_on_Si": 0.33, "share_of_its_oxygens_on_Hf": 0.72}}, "Si_O_Si_bridges": 43, "oxygens_on_one_Si": 10, "O_O_bonds": 0}, "structure_from_the_learned_potentials": {"cell_angstrom": [10.5, 10.5, 28.0], "elements": "Si O Si Si Si O O O O Si O O Si O O O O O Si O O Si O O Si Si O Si O Si O O O O Si O O Si O Si O O O Si Si O Si Si Si O Si O O O Si O O O O O O O O Si O O O O O Si O O O Hf Hf Hf Hf Hf Hf O Hf O Hf O O O O O Hf Hf O O O O Hf O O O Hf O O O O O Hf O O O O Hf Hf Hf Hf O O O O O O O O Hf O Hf O O O Hf O O O O Hf O O O O Hf O Hf O O Hf O O O O Th Th O Th O O O O Th", "tags": "111101100011101111100011001001100010010001111001001111000110010000110111121221211111212122211222211112121211212212112211112112211122112222221222111111111111", "positions_angstrom": [[9.339, 8.363, 11.76], [9.479, 9.977, 11.868], [4.224, 8.066, 13.639], [2.705, 7.954, 9.288], [8.864, 7.868, 6.295], [10.09, 1.899, 11.682], [2.061, 7.836, 10.768], [5.533, 2.681, 6.633], [7.373, 4.471, 5.993], [2.384, 2.802, 8.848], [3.946, 9.546, 14.264], [9.228, 3.788, 10.187], [5.621, 4.641, 11.632], [10.433, 10.126, 8.523], [3.483, 9.404, 9.356], [8.637, 1.024, 9.744], [9.288, 7.958, 10.187], [3.205, 1.611, 9.607], [8.011, 7.428, 9.334], [9.747, 3.645, 5.344], [7.304, 3.575, 8.437], [9.928, 2.061, 5.724], [5.045, 7.411, 14.932], [1.219, 4.493, 15.195], [4.35, 5.27, 8.752], [6.373, 3.944, 7.143], [1.574, 9.734, 12.811], [0.784, 9.171, 7.511], [3.167, 4.187, 8.633], [1.667, 8.205, 12.309], [0.105, 7.659, 12.49], [6.188, 0.344, 5.614], [8.029, 0.079, 7.459], [1.421, 7.861, 8.197], [0.044, 3.322, 10.998], [2.064, 2.247, 7.385], [4.922, 0.519, 7.966], [5.917, 1.59, 11.689], [10.311, 8.581, 6.374], [8.949, 4.845, 6.125], [3.718, 6.763, 8.832], [6.765, 5.809, 11.911], [2.679, 7.346, 16.512], [8.526, 4.481, 8.963], [4.222, 0.361, 9.4], [1.906, 10.106, 6.828], [2.13, 1.106, 6.251], [8.882, 0.883, 11.337], [5.07, 1.144, 6.466], [5.334, 5.141, 7.484], [6.602, 7.423, 11.73], [7.93, 8.002, 12.473], [5.381, 0.578, 10.524], [7.884, 5.846, 9.461], [7.746, 10.481, 5.853], [3.649, 1.097, 5.668], [9.071, 6.394, 5.62], [4.959, 5.091, 10.232], [6.157, 3.143, 11.282], [9.815, 1.931, 7.353], [0.899, 1.515, 5.253], [4.866, 1.529, 12.893], [9.45, 4.824, 7.682], [9.256, 0.728, 8.292], [8.181, 7.773, 7.78], [7.981, 8.925, 5.414], [0.317, 4.297, 12.216], [7.448, 1.076, 12.122], [8.751, 1.072, 5.136], [1.153, 7.801, 16.791], [6.69, 7.923, 10.163], [1.155, 3.103, 9.843], [1.831, 6.28, 19.252], [7.115, 9.056, 22.435], [3.481, 6.972, 18.347], [8.865, 6.472, 21.336], [5.362, 1.22, 21.333], [4.193, 3.929, 18.992], [5.363, 6.47, 21.337], [7.755, 1.35, 17.022], [7.199, 5.237, 18.695], [8.875, 3.976, 18.862], [7.672, 1.243, 15.024], [8.911, 9.182, 18.198], [1.862, 10.351, 22.804], [6.942, 6.12, 16.943], [0.118, 5.063, 20.856], [4.289, 3.186, 15.468], [0.114, 9.059, 22.435], [1.863, 6.47, 21.34], [0.11, 10.313, 20.851], [8.23, 6.086, 14.666], [1.787, 0.798, 19.292], [3.611, 10.308, 20.849], [0.114, 3.806, 22.437], [7.114, 2.333, 21.045], [1.861, 2.657, 22.861], [7.088, 3.119, 14.396], [3.595, 0.374, 18.557], [5.849, 0.382, 15.28], [8.84, 6.431, 19.233], [8.865, 7.908, 22.862], [6.666, 9.131, 17.074], [5.363, 10.349, 22.806], [4.88, 9.174, 16.157], [0.114, 7.589, 21.045], [9.548, 1.859, 14.375], [0.365, 8.597, 15.633], [8.861, 10.349, 22.81], [4.106, 1.316, 14.685], [8.865, 1.221, 21.335], [3.614, 9.056, 22.434], [2.384, 3.441, 16.327], [1.863, 7.91, 22.864], [3.492, 5.008, 17.492], [4.233, 8.841, 18.167], [7.115, 10.306, 20.85], [3.613, 7.582, 21.048], [5.209, 6.161, 19.207], [0.119, 0.858, 17.033], [1.341, 8.746, 18.122], [7.32, 10.496, 18.502], [0.113, 2.341, 21.042], [9.487, 2.529, 17.592], [8.62, 9.884, 14.942], [7.114, 7.583, 21.046], [8.86, 5.099, 22.807], [0.104, 10.218, 18.687], [8.963, 1.096, 19.222], [8.958, 3.764, 16.211], [5.364, 2.657, 22.859], [3.61, 5.056, 20.854], [0.008, 5.311, 18.72], [3.355, 2.426, 18.069], [7.111, 5.057, 20.851], [3.612, 2.334, 21.046], [5.361, 5.098, 22.809], [3.612, 3.805, 22.437], [8.865, 2.657, 22.863], [1.861, 1.222, 21.332], [0.793, 3.649, 17.822], [5.364, 7.908, 22.86], [7.114, 3.805, 22.435], [1.863, 5.1, 22.816], [2.11, 1.761, 15.039], [5.466, 0.835, 19.158], [5.238, 8.003, 12.363], [8.478, 7.858, 16.13], [0.444, 0.162, 14.542], [6.006, 3.644, 18.497], [9.767, 4.32, 14.236], [2.793, 7.431, 13.214], [0.041, 6.617, 17.104], [4.87, 4.711, 13.052], [3.64, 0.226, 16.564], [6.038, 4.907, 14.964]]}, "structure_after_r2SCAN": {"cell_angstrom": [10.5, 10.5, 28.0], "elements": "Si O Si Si Si O O O O Si O O Si O O O O O Si O O Si O O Si Si O Si O Si O O O O Si O O Si O Si O O O Si Si O Si Si Si O Si O O O Si O O O O O O O O Si O O O O O Si O O O Hf Hf Hf Hf Hf Hf O Hf O Hf O O O O O Hf Hf O O O O Hf O O O Hf O O O O O Hf O O O O Hf Hf Hf Hf O O O O O O O O Hf O Hf O O O Hf O O O O Hf O O O O Hf O Hf O O Hf O O O O Th Th O Th O O O O Th", "tags": "111101100011101111100011001001100010010001111001001111000110010000110111121221211111212122211222211112121211212212112211112112211122112222221222111111111111", "positions_angstrom": [[9.404, 8.306, 11.735], [9.602, 9.915, 11.747], [4.314, 7.816, 13.498], [2.705, 7.946, 9.279], [8.864, 7.868, 6.295], [10.081, 1.894, 11.823], [2.065, 7.75, 10.742], [5.533, 2.681, 6.633], [7.373, 4.471, 5.993], [2.384, 2.802, 8.848], [4.168, 9.311, 14.111], [9.259, 3.736, 10.186], [5.74, 4.562, 11.556], [10.433, 10.126, 8.523], [3.464, 9.407, 9.373], [8.691, 1.064, 9.754], [9.372, 7.857, 10.175], [3.242, 1.62, 9.605], [8.079, 7.383, 9.316], [9.747, 3.645, 5.344], [7.304, 3.575, 8.437], [9.928, 2.061, 5.724], [5.256, 7.147, 14.7], [1.603, 4.352, 15.052], [4.35, 5.27, 8.752], [6.373, 3.944, 7.143], [1.756, 9.624, 12.773], [0.784, 9.171, 7.511], [3.167, 4.187, 8.633], [1.732, 8.093, 12.291], [0.151, 7.618, 12.509], [6.188, 0.344, 5.614], [8.029, 0.079, 7.459], [1.421, 7.861, 8.197], [0.057, 3.308, 11.052], [2.064, 2.247, 7.385], [4.922, 0.519, 7.966], [6.043, 1.529, 11.583], [10.311, 8.581, 6.374], [8.949, 4.845, 6.125], [3.718, 6.763, 8.832], [6.873, 5.737, 11.833], [3.049, 7.025, 16.266], [8.549, 4.442, 8.967], [4.234, 0.349, 9.394], [1.906, 10.106, 6.828], [2.13, 1.106, 6.251], [8.966, 0.826, 11.323], [5.07, 1.144, 6.466], [5.334, 5.141, 7.484], [6.677, 7.344, 11.651], [7.968, 7.981, 12.431], [5.474, 0.523, 10.441], [7.916, 5.811, 9.45], [7.746, 10.481, 5.853], [3.649, 1.097, 5.668], [9.071, 6.394, 5.62], [5.001, 5.036, 10.207], [6.317, 3.076, 11.183], [9.815, 1.931, 7.353], [0.899, 1.515, 5.253], [4.994, 1.455, 12.768], [9.45, 4.824, 7.682], [9.256, 0.728, 8.292], [8.181, 7.773, 7.78], [7.981, 8.925, 5.414], [0.322, 4.295, 12.26], [7.536, 0.982, 12.123], [8.751, 1.072, 5.136], [1.518, 7.453, 16.561], [6.767, 7.909, 10.115], [1.164, 3.042, 9.89], [2.216, 5.783, 18.947], [7.52, 8.594, 22.154], [3.861, 6.615, 18.12], [9.27, 6.01, 21.055], [5.767, 0.758, 21.052], [4.685, 3.63, 18.677], [5.767, 6.008, 21.056], [7.989, 1.104, 16.896], [7.8, 4.672, 18.258], [9.379, 3.347, 18.925], [7.866, 1.091, 14.905], [9.239, 8.76, 17.982], [2.266, 9.889, 22.523], [7.143, 5.958, 16.749], [0.522, 4.602, 20.575], [4.663, 2.871, 15.282], [0.519, 8.597, 22.154], [2.267, 6.008, 21.059], [0.515, 9.851, 20.57], [8.467, 5.911, 14.521], [2.148, 0.394, 19.026], [4.016, 9.846, 20.568], [0.519, 3.345, 22.156], [7.519, 1.872, 20.764], [2.266, 2.195, 22.58], [7.61, 3.094, 14.397], [3.959, 0.071, 18.333], [6.116, 0.177, 15.1], [9.246, 5.996, 18.942], [9.27, 7.446, 22.581], [7.022, 8.91, 16.777], [5.767, 9.887, 22.525], [5.188, 8.885, 15.952], [0.519, 7.127, 20.764], [9.871, 2.021, 15.246], [0.714, 8.39, 15.505], [9.266, 9.888, 22.529], [4.321, 1.032, 14.531], [9.269, 0.759, 21.054], [4.019, 8.595, 22.153], [2.735, 3.222, 16.118], [2.268, 7.448, 22.583], [3.967, 4.705, 17.153], [4.621, 8.498, 17.925], [7.52, 9.845, 20.569], [4.017, 7.121, 20.767], [5.582, 5.705, 18.938], [0.503, 0.404, 16.903], [1.735, 8.268, 17.981], [7.672, 10.144, 18.301], [0.518, 1.879, 20.761], [9.83, 2.113, 17.338], [8.981, 9.914, 14.686], [7.519, 7.121, 20.765], [9.265, 4.637, 22.526], [0.488, 9.735, 18.492], [9.37, 0.656, 18.945], [9.198, 4.179, 16.783], [5.768, 2.195, 22.578], [4.014, 4.594, 20.573], [0.338, 4.83, 18.382], [3.736, 2.128, 17.863], [7.516, 4.595, 20.57], [4.017, 1.872, 20.765], [5.766, 4.636, 22.528], [4.017, 3.343, 22.156], [9.27, 2.196, 22.582], [2.265, 0.76, 21.05], [1.155, 3.168, 17.498], [5.768, 7.446, 22.579], [7.518, 3.343, 22.154], [2.268, 4.638, 22.535], [2.378, 1.564, 14.884], [5.856, 0.474, 18.912], [5.236, 7.824, 12.166], [8.774, 7.538, 16.05], [0.665, 0.013, 14.569], [6.432, 3.24, 18.047], [9.988, 4.25, 14.418], [2.838, 7.235, 13.158], [0.401, 6.271, 16.79], [5.023, 4.557, 12.989], [3.893, -0.113, 16.364], [6.187, 4.751, 14.91]]}, "run_times": ["melt and quench of 2 cells with the learned potential PET-MAD, 64 runs (156 atoms): 2,173 to 4,870 s each on 4 vCPUs (AMD EPYC, Intel Xeon).", "r²SCAN relaxation, 128 runs (156 atoms): 116 to 802 s each on 16 vCPUs (AMD EPYC, Intel Xeon).", "HSE06 single point, 4 runs (156 atoms): 356 to 681 s each on 16 vCPUs (AMD EPYC, Intel Xeon)."]}